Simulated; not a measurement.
{"formula": "TlPuBr4", "space_group": "C2/m", "property": "orbital make-up of the electronic states", "method": {"name": "r²SCAN+rVV10, with Löwdin's projections of the states", "program": "our DFT code", "known_error": "In our tests on 61 crystals, our DFT code and VASP agreed within 0.05 eV on a centre and 1 point on a share nine times in ten, but another choice of orbitals often changes a share by 10 to 60% of itself, and typically moves a centre by 0.1 eV, or by 0.3 for an early metal's d and 0.7 for a metal's p."}, "notes": ["Our DFT code projects the states on free atoms' orbitals, made orthogonal by Löwdin's method, and our own script averages over energy, so counts and shares are approximate.", "A shell's centre is the mean energy of the middle 80% of its filled states, over all its element's atoms, and its marks are the means around their 10% and 90% points. Its count includes its share of the bonds, so a formally empty shell has one too.", "Energies are from the valence-band top, and states are counted down to −12 eV, or −17 for Tl 6s, Tl 6p, Pu 6d and Br 4p. A shell may have gaps between its marks, so its centre is a mean and needn't be a level. Weight in a distant band can pull a mark far out, and the centre too.", "In reality the 5f states of Pu are much changed by spin–orbit coupling and by correlation, which are left out, so their figures are only a rough guide.", "The shares of the highest filled and the lowest empty state are means over any states that are degenerate with them. Those within 0.3 eV can differ, since a flatter band nearby can outweigh that state.", "The rest of the states lies in shells that aren't named, such as most elements' outer s, or in no orbital, as between the atoms. Most metals' empty p shells aren't projected on, so their neighbours' counts and shares take in part of that weight.", "The d shell of Pu is wide enough to take in part of the neighbours' states, so its weight in the filled states can be too high.", "These states are calculated without spin–orbit coupling, which would split Br 4p and Tl 6p.", "The remaining notes are on the crystal's structure and ground state.", "A partly filled 5f shell has several states in r²SCAN, and a calculation can end in one that is up to 0.1 eV per atom above the lowest, with another gap and another ranking of the magnetic orders.", "r²SCAN puts the filled 5f levels of plutonium too high and the empty ones too low, so the real gap may be much wider than r²SCAN's, as it was by 1.5 to 2 eV in our tests of three dioxides.", "With spin–orbit coupling a gap in r²SCAN+rVV10 is usually too narrow, so it needn't be nearer the real one than the gap without.", "r²SCAN+rVV10 can choose the wrong magnetic order, or give one to a crystal that really has none."], "caution": "The crystal's structure or ground state is in some doubt; see the notes after the results.", "structure": {"cell": {"a": 11.842, "b": 4.483, "c": 8.395, "beta": 105.65}, "sites": [["Tl", "2a", 0, 0, 0], ["Pu", "2d", 0, 0.5, 0.5], ["Br", "4i", 0.127, 0, 0.4075], ["Br", "4i", 0.3612, 0, 0.1686]], "relaxed_in": "r²SCAN+rVV10", "starting_structure": "a calculated one from the Alexandria database"}, "values": {"filled_shells": {"Tl 6s": {"electrons_per_atom": 2.0, "centre_eV": -4.13, "lower_mark_eV": -5.3, "upper_mark_eV": -1.3}, "Tl 6p": {"electrons_per_atom": 0.7, "centre_eV": null, "lower_mark_eV": null, "upper_mark_eV": -2.0}, "Pu 6d": {"electrons_per_atom": 1.8, "centre_eV": null, "lower_mark_eV": null, "upper_mark_eV": -2.0}, "Pu 5f": {"electrons_per_atom": 5.3, "centre_eV": -0.53, "lower_mark_eV": -1.9, "upper_mark_eV": 0.0}, "Br 4p": {"electrons_per_atom": 5.3, "centre_eV": -2.67, "lower_mark_eV": -4.0, "upper_mark_eV": -1.6}}, "shares_within_0.3_eV_of_the_valence_band_top_percent": {"Pu 5f": 91, "Br 4p": 7, "the rest": 1}, "shares_within_0.3_eV_of_the_conduction_band_bottom_percent": {"Pu 5f": 93, "Br 4p": 6, "the rest": 1}, "shares_of_the_highest_filled_state_percent": {"Pu 5f": 96, "Br 4p": 3, "the rest": 1}, "shares_of_the_lowest_empty_state_percent": {"Pu 5f": 97, "Br 4p": 3, "the rest": 1}, "other_spins_edge_below_the_valence_band_top_eV": 1.01, "other_spins_edge_above_the_conduction_band_bottom_eV": 1.67, "top_and_bottom_have_opposite_spins": false}, "ground_state": {"method": "r²SCAN+rVV10", "program": "our DFT code", "energy_above_hull_meV_per_atom": 75, "magnetic_order": "ferromagnetic", "kind_of_order_is_decided_in_this_method": false}, "notes_on_the_results": {"notes": ["Part of Tl 6p lies far down, among the s bands, which pull its lower mark down to −14.6 eV, and can pull its centre too, which comes out at −4.49 eV, so neither is given as a value.", "Part of Pu 6d lies far down, among the s bands, which pull its lower mark down to −15.0 eV, and can pull its centre too, which comes out at −5.36 eV, so neither is given as a value.", "The remaining notes are on the crystal's structure and ground state.", "The ground state's moments on plutonium are the spins alone, without the orbital moments that spin–orbit coupling brings. The real moments on plutonium, and their order, may be quite different, or they may vanish.", "The magnetic order is undecided, since the lowest states are too close to rank with confidence.", "The gap depends on the order: in r²SCAN+rVV10 and on the same k-points, another state, with opposed spins and no net moment, has a gap that is 0.18 eV wider."]}, "run_times": {"this_property": ["Our DFT code, r²SCAN+rVV10 single point with density of states (6 atoms, 196 k-points, 1,183-point k-mesh for the density of states, spin-polarised): 93 s on 16 vCPUs (Intel Xeon)."]}}